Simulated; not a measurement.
{"formula": "La2N2S", "space_group": "C2/c", "property": "relaxed structure and formation energy", "method": {"name": "r²SCAN", "program": "dft", "known_error": "On compounds other than oxides and halides in our tests, it missed measured formation enthalpies by 0.06 eV per atom and volumes by 1.6% on average. Its competing phases and elements may have used one too. Put on one zero, their energies agreed within 0.13 meV per atom in nine of ten, but about one magnetic run in fifty ended in another state."}, "notes": ["A learned potential took the relaxation's first steps, and DFT finished it. No distortion of lower symmetry was looked for, except any that an order of spins or orbitals brings, so the crystal may be unstable against one.", "The hull is built from a list of measured and predicted phases of these elements, in the same method. Most of those were relaxed by a learned potential and then loosely by DFT, which in a few left the potential's cell as it was.", "The formation energy is relative to double hcp La, N₂ molecules and orthorhombic S₈.", "Our list of phases has no other structure of this formula, so none was compared."], "structure": {"cell": {"a": 13.891, "b": 4.204, "c": 6.689, "beta": 101.44}, "sites": [["La", "8f", 0.1432, 0.2147, 0.146], ["N", "8f", 0.221, 0.366, 0.5303], ["S", "4e", 0, 0.7248, 0.25]], "relaxed_in": "r²SCAN", "before_relaxation": {"source": "a calculated one from the Alexandria database", "space_group": "C2/c", "cell": {"a": 13.862, "b": 4.215, "c": 6.707, "beta": 101.43}, "sites": [["La", "8f", 0.1426, 0.2173, 0.1453], ["N", "8f", 0.2212, 0.366, 0.5303], ["S", "4e", 0, 0.7251, 0.25]]}}, "values": {"formation_energy_eV_per_atom": -1.79, "energy_above_hull_meV_per_atom": 0, "cohesive_energy_eV_per_atom": 5.87, "band_gap_eV": 0.81, "gap_is_direct": false, "least_direct_gap_eV": 0.96, "density_g_per_cm3": 5.86, "volume_Å3_per_atom": 19.15, "magnetic_order": "none", "dimensions_of_bonding": 3, "is_polar": false, "nearest_neighbours_Å": {"N–N": 1.38, "La–N": 2.28, "La–S": 2.99}, "neighbours": {"La": "5 N (1 at 2.28 and 4 at 2.60 to 2.84 Å) and 3 S (1 at 2.99, 1 at 3.04 and 1 at 3.10 Å) [1 more N at 3.65 Å]", "N": "1 N at 1.38 Å and 5 La (1 at 2.28 and 4 at 2.60 to 2.84 Å)", "S": "6 La (2 at 2.99, 2 at 3.04 and 2 at 3.10 Å)"}, "shortest_distances_of_other_pairs_Å": {"La–La": 3.68}, "lowest_mixture_of_other_formulas": [{"formula": "La4N2S3", "space_group": "Pnnm", "share_of_atoms": 0.6, "formation_energy_eV_per_atom": -2.21, "structure_is_from": "the Materials Project"}, {"formula": "LaN2", "space_group": "C2/c", "share_of_atoms": 0.4, "formation_energy_eV_per_atom": -1.047, "structure_is_from": "OQMD"}], "energy_above_that_mixture_meV_per_atom": -45}, "notes_on_the_results": {"notes": ["Through its 5 N and 3 S, La shares faces with 4 La, edges with 10 La, and corners with 3 La.", "The relaxed crystal is itself among the listed phases, one from Alexandria.", "No moments survive from a start with parallel spins.", "The band gap is indirect, from a point near k = (0.97, 0.44, −0.01) to the zone-boundary point k = (1, 0, 0). The least direct gap lies at a point near k = (0.97, 0.44, −0.01). Here k is in the reciprocal axes of the conventional cell.", "At its size, the gap in r²SCAN is typically 20 to 40% too narrow, by our tests, and can be under half the real one."]}, "run_times": {"relaxation_and_ground_state": ["The learned potential PET-MAD, first guess at the structure, which DFT may not use (10 atoms): 12 s on 4 vCPUs (AMD EPYC).", "r²SCAN single point, 3 runs (10 atoms): from 13 s (72 k-points, spin-polarised) to 14 s (225 k-points) on 4 vCPUs (AMD EPYC), summing to 40 s.", "r²SCAN relaxation (10 atoms, 120 k-points, 6 steps): 10 s on 16 vCPUs (AMD EPYC).", "r²SCAN single point with band energies (10 atoms, 128 k-points, bands at 182 k-points): 9 s on 16 vCPUs (AMD EPYC).", "r²SCAN single point with band energies, 3 runs (10 atoms, 128 k-points): from 8 s (bands at 15 k-points) to 13 s (bands at 30 k-points) on 4 vCPUs (AMD EPYC), summing to 32 s.", "Together these used 11 vCPU-minutes."]}}